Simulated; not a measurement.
{"formula": "Bi2TeSe2", "space_group": "R-3m", "property": "point defect", "of": {"defect": "F on Se's site"}, "method": {"name": "r²SCAN+rVV10 supercell at one k-point, searched from several starting structures in PBEsol, corrected for its size, and set against HSE06's band edges", "program": "VASP 6.6.1, with our DFT code for the band edges and the permittivity, and pydefect 0.10.1 for the correction", "known_error": "Twenty donors' levels were 0.15 eV from measured ones on average, but the seven deeper than 0.1 eV were 0.4 off and the worst 1.4; formation energies were 0.5 eV off for Schottky and Frenkel pairs, nearly all in halides, and a like calculation of neutral oxygen vacancies was 0.8 eV off."}, "notes": ["Charges from +1 to −1 were calculated, in a supercell of 50 atoms whose images lie 11.2 Å apart. There, at one mean-value k-point, away from Γ, VASP relaxed nine defect structures with PBEsol, and then, with r²SCAN+rVV10, the best at each charge that the defect held. A relaxation stops, often at its first step in the second functional, once it is predicted to gain under 4 meV more in the first or 8 meV in the second, and that gain is counted. One that runs out of steps may have up to 50 meV left. The size correction (after Kumagai and Oba) uses a static permittivity of 16 to 104 by axis.", "The remaining notes are on the crystal's structure and ground state.", "The ground state's two gaps alone don't show whether spin–orbit coupling has inverted the bands.", "Without spin–orbit coupling, the gap in r²SCAN+rVV10 of a compound of Pb, Bi or Po can be far wider than the real one, as it is in PbTe and Bi₂Te₃.", "With spin–orbit coupling a gap in r²SCAN+rVV10 is usually too narrow, unless the bands are inverted, so it needn't be nearer the real one than the gap without."], "caution": "Some of these results are doubtful; see the notes after them.", "values": {"host_band_gap_eV": 1.19, "stable_charges": [1, -1], "further_charges_may_be_stable": true, "transition_levels": [{"charges": "+1/-1", "above_valence_band_eV": 1.13, "below_conduction_band_eV": 0.06}], "formation_energy_with_fermi_level_at_valence_band_top_eV": {"+1": -0.02, "-1": 2.24}, "formation_energy_with_fermi_level_in_mid_gap_eV": 0.57, "growth_for_these_energies": {"favours_the_defect": "most", "chemical_potentials_from_elements_at_0_K_eV": {"F": -3.56, "Se": -0.73}, "in_equilibrium_with": ["the phases into which the crystal would decompose, in its place", "elemental Bi", "solid Bi₂Te₂Se from the Materials Project", "solid BiF₃ from the Materials Project"]}}, "structure": {"cell": {"a": 4.236, "c": 29.873}, "sites": [["Bi", "6c", 0, 0, 0.4043], ["Te", "3a", 0, 0, 0], ["Se", "6c", 0, 0, 0.2122]], "relaxed_in": "r²SCAN+rVV10", "starting_structure": "a calculated one from the Materials Project"}, "ground_state": {"method": "r²SCAN+rVV10", "program": "our DFT code", "energy_above_hull_meV_per_atom": 41, "magnetic_order": "none"}, "notes_on_the_results": {"notes": ["Aligned by the mean electrostatic potential, HSE06's valence-band top lies 0.18 eV below r²SCAN+rVV10's, and its conduction-band bottom 0.03 eV above r²SCAN+rVV10's, whose gap is 0.98 eV with the supercell's settings. These values leave out spin–orbit coupling, which narrows the ground state's gap by 0.92 eV. Unless it is said below, a deep level stays put while those edges move, so its depth changes by that edge's shift.", "The level (+1/−1) takes more than one electron at once, but there the charge 0 lies 0.06 eV higher by a hydrogen-like estimate, so near that a negative U isn't shown.", "At a charge of +1, it has 3 Bi at 2.50 to 2.60 Å, where Se had 3 Bi at 2.87 Å, and lies 0.9 Å off the site. At a charge of −1, it has 2 Bi at 2.25 to 2.42 Å, where Se had 3 Bi at 2.87 Å, and lies 1.2 Å off the site.", "These energies put the crystal 41 meV per atom above its competing phases of other formulas, so it is taken as level with them, which narrows the chemical potentials' range or fixes them.", "F₂ is taken as no richer than at 1000 K and 1 bar, and all else is at 0 K. With the Fermi level less than 0.02 eV above the valence-band top its energy is below zero, so it would form until it had pushed the Fermi level back.", "The level (+1/−1) lies so near the conduction-band bottom that the charge −1 may not be stable. Only the nearest neighbours are listed, so longer bonds may be left out.", "The remaining notes are on the crystal's structure and ground state.", "Another structure of this formula, one from the Materials Project in space group R3m, lies 40 meV per atom below the crystal."]}, "run_times": {"this_property": ["Our DFT code, r²SCAN single point, 2 runs (5 atoms): 6 s (81 k-points) and 6 s (338 k-points) on 4 vCPUs (Intel Xeon).", "Our DFT code, r²SCAN single point with band energies, 4 runs (5 atoms): from 5 s (121 k-points, bands at 4 k-points) to 8 s (81 k-points, bands at 59 k-points) on 4 vCPUs, summing to 26 s.", "Our DFT code, HSE06 single point with band energies (5 atoms, 100 k-points, bands at 7 k-points): 65 s on 16 vCPUs (AMD EPYC).", "Our DFT code, r²SCAN DFPT Γ-point phonons, permittivity and Born charges with their ground state (5 atoms, 200 k-points, 1,350-point k-mesh for the density and further k-points of its own for the field's response): 44 s on 16 vCPUs (AMD EPYC).", "pydefect, finite-size charge corrections, 8 runs: 2 s each on 4 vCPUs, summing to 16 s.", "Its runs, timed or not, include those on the perfect crystal, and any on an element, but not those behind its hull of competing phases."]}}